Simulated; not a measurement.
{"subject": "A step of wet etching: the Si–H bond of Si(OSiH₃)(SiH₃)₂–H, attacked in water by H₃O⁺ (hydrolysis), with 3 further water molecules", "context": "The cluster is a free molecule that stands for one site of silicon's native oxide, with no lattice to hold it. The etchant is met in acid baths. Clusters and etchants are crossed systematically, so this needn't be a workable etch, and one step's rate isn't a film's etch rate.", "cluster_smiles": "[SiH3]O[Si:1]([SiH3])([SiH3])[H:2]", "etchant_smiles": "[OH3+:3]", "numbered_atoms": "1 is the centre, 2 leaves it, and 3 or an atom like it attacks. Protons on N, O, S and halogens are free to move, so the names are of the starting forms.", "total_charge": 1, "method": {"search": "A learned potential (OrbMol-v2), with a correction for the solvent that we fitted to DFT, searched at random for the complexes, intermediates and saddles, with protons passing directly or by way of the other molecules. It kept only paths on which the named etchant breaks the named bond, though a water may bind the centre too, and which leave the cluster's other bonds whole. So an attack by another of the molecules, on another bond or on a capping group may be faster. Most of that search ran on a quicker network that we taught to copy the potential, which then refined the lowest. All structures are closed shells, so no path by way of radicals, or of the solid's own electrons and holes, was searched.", "structures_and_vibrations": "B3LYP-D4 in PySCF, in a C-PCM continuum of water with SMD's radii (but at least 2 Å for metals), then converged the lowest candidates, followed each saddle downhill to both its ends by relaxations in short steps, and gave the vibrations, by differences of its forces. Its basis is def2-SVP on H to F, and def2-TZVP on heavier atoms without the main groups' f functions, with diffuse functions on N, chalcogens and halogens. Every structure, vibration and energy here is from DFT or beyond. ", "energies": "Final energies are single points by PySCF, in the def2-TZVPD basis with density fitting, in SMD's continuum of water at 25 °C, with SMD18's radii for Br and I and at least 2 Å for each metal. Elements past Kr have def2's scalar-relativistic core potentials, and there is no other relativity, no spin–orbit coupling and no counterpoise correction. The second continuum is C-PCM, with 1.2 times the van der Waals radii (1.32 Å for H, and at least 2.4 Å for metals) and no surface tensions. The values in a vacuum are on the same structures. There most ions with two or more negative charges don't bind their last electrons, which only the basis holds in. CCSD(T) is a composite estimate of its basis limit in a vacuum, with ωB97M-V's solvation energy added: Hartree–Fock in quadruple zeta, MP2's correlation extrapolated from triple and quadruple zeta (both by PySCF), and Psi4's DLPNO-CCSD(T) less its local MP2 in triple zeta, with its normal cut-offs, but for a tight one on pairs and looser ones on triples. The bases are jun-cc-pV(n+d)Z for H, B to F and Al to Cl, cc-pwCVnZ for the d block, and aug-cc-pwCVnZ less its highest diffuse shell for the heavier p block, with core potentials from Cu on. The d block's outer cores and the heavier p block's d shells are correlated, and other cores are frozen. On 14 small reactions of ours, the local approximation was 0.014 eV (0.6% of their mean size) from canonical CCSD(T) on average, and at most 0.04 eV (3%), and bound every complex a little too weakly.", "charges_and_bond_orders": "Charges, Wiberg's bond orders (both in intrinsic atomic orbitals) and frontier levels are ωB97M-V's in SMD. Atoms are numbered by their lines in that point's own structure, and angles are in degrees.", "free_energies": "A free energy adds to each method's energy the zero-point and thermal terms of a rigid rotor and harmonic oscillator, with Grimme's free-rotor entropy for soft modes, at 1 mol/L. Each state is the lowest arrangement that was found for it, with no symmetry number or entropy of conformers, so values are for one bond. Changes of conformer and of hydrogen bonds, the moves of protons away from an intermediate's centre or within the reactants' and products' complexes, and a metal's uptake of water are all taken to be fast.", "barriers_and_rates": "The barrier is the largest rise in free energy along the path, from the separate reactants, their complex, or any intermediate that is reached before that rise's top. B3LYP-D4, with estimated thermal terms, judges which minima off the path are so reached. But where such a minimum seemed deep enough to raise the barrier, and its way in lay within about 30 kJ/mol of that top, ωB97M-V at 25 °C settles it for all methods. Every method's barrier is along the path that is lowest by ωB97M-V, which needn't be its own lowest. Rates are Eyring's, with no tunnelling or recrossing. The continuum is that of pure water at 25 °C at every temperature, which is a rough stand-in for a hot or concentrated bath, and its own entropy is counted in the energy. Bringing molecules together costs a gas's entropy here, so a barrier from the separate reactants probably grows too fast with temperature, by roughly 15 kJ/mol in 100 K, and these rates give no reliable activation energy."}, "known_errors": "These calculations missed their check against measurements, in every method. On 31 measured rates of molecules in water, ωB97M-V's barriers are 13 kJ/mol (17%) off on average, which is over a hundredfold in rate. It orders 49 of 53 clearly different pairs of molecules' rates rightly, but its differences are about as far off as the measured ones are large. Against 19 etch rates of Si, Ge and their compounds, each taken as one site's barrier, it's 27 kJ/mol (30%) off, and orders only 16 of 21 clear pairs rightly, so it doesn't predict selectivities. Its 22 activation energies are 30 kJ/mol (51%) too low on average. No molecule tested an oxidation, fluoride's attack on Si, or any bond of Si or Ge but Si–O, and nothing tested HfO₂, ZrO₂, a low-k film or any III–V compound but AlN. For Si–Si and Si–H bonds, ωB97M-V's barriers are 4 kJ/mol (5%) off on average against five etch rates of silicon, in baths with no oxidant. H₃O⁺ has to stay beside the bond, and one of its own few waters attacks, so its barrier is probably higher than in a bath. Water's own path also runs in such a bath, so a barrier above water's doesn't mean that this etchant slows the step. In our own tests, three new searches in place of the one, with an earlier and less thorough way of following them up, moved 102 barriers by 4 kJ/mol (6%) on average, 13 of them by over 10, and by at most 26. Converging and vibrating the structures again in a triple-zeta basis on every atom moved 21 smaller cases' barriers by 1.2 kJ/mol (1.4%) on average, and by at most 4. The forces leave out the grid's response. Adding it, on a finer grid, moved 34 structures' free energies by 0.3 kJ/mol on average (0.4% of a typical barrier), and by at most 3.", "separate_reactants": {"about": "The zero of every level is the cluster alone at 1 mol/L, and the etchant together with its waters at 1 mol/L, each in the continuum.", "cluster": {"centre": "Si3", "centre's_charge": 0.69, "centre's_neighbours": [{"atoms": "Si3–H9", "group": "H, which leaves", "length_ang": 1.487, "bond_order": 0.92, "charge": -0.14}, {"atoms": "Si3–O2", "group": "O(Si)", "length_ang": 1.66, "bond_order": 0.72, "charge": -1.01, "hydrogen_bonds_accepted": 0, "angle_from_the_leaving_atom": 107}, {"atoms": "Si3–Si4", "group": "SiH₃", "length_ang": 2.354, "bond_order": 0.96, "charge": 0.35, "angle_from_the_leaving_atom": 109}, {"atoms": "Si3–Si5", "group": "SiH₃", "length_ang": 2.353, "bond_order": 0.96, "charge": 0.36, "angle_from_the_leaving_atom": 110}], "highest_filled_eV": -9.36, "lowest_empty_eV": 0.817}, "etchant_with_its_waters": {"molecules": "H₃O⁺ + 3 H₂O", "highest_filled_eV": -12.24, "imaginary_modes_counted_as_real_per_cm": ["30i"]}}, "mechanism": "direct: no adduct of the new group was found to lie on the path", "lowest_path_found": [{"point": "the reactants' complex", "molecules": "Si₄H₁₀O + H₃O⁺ + 3 H₂O", "free_energy_at_25_C_kJ_per_mol": {"ωB97M-V": 42.8, "PBE0-D3(BJ)": 37.4, "r²SCAN-D4": 40.1, "LC-ωPBE-D3(BJ)": 43.0, "CCSD(T)": 44.7, "ωB97M-V in C-PCM": 48.1}, "energy_without_thermal_terms_by_ωB97M-V_kJ_per_mol": -24.8, "centre": "Si3", "centre's_charge": 0.64, "centre's_neighbours": [{"atoms": "Si3–H6", "group": "H, which leaves", "length_ang": 1.49, "bond_order": 0.92, "charge": -0.13}, {"atoms": "Si3–O2", "group": "O(Si)", "length_ang": 1.69, "bond_order": 0.68, "charge": -0.99, "hydrogen_bonds_accepted": 1, "angle_from_the_leaving_atom": 107}, {"atoms": "Si3–Si4", "group": "SiH₃", "length_ang": 2.35, "bond_order": 0.97, "charge": 0.38, "angle_from_the_leaving_atom": 110}, {"atoms": "Si3–Si5", "group": "SiH₃", "length_ang": 2.351, "bond_order": 0.97, "charge": 0.38, "angle_from_the_leaving_atom": 110}]}, {"point": "saddle 1", "what": "Between the two ends of its descents, Si3–O7 forms, Si3–H6 breaks, H21 moves from O7 to O8, H27 moves from O9 to O10 and H28 moves from O10 to H6.", "unstable_mode_per_cm": "681i", "that_mode_mostly_changes": ["O10–H28", "H6–H28"], "free_energy_at_25_C_kJ_per_mol": {"ωB97M-V": 128.5, "PBE0-D3(BJ)": 120.7, "r²SCAN-D4": 111.7, "LC-ωPBE-D3(BJ)": 128.7, "CCSD(T)": 140.6, "ωB97M-V in C-PCM": 133.4}, "energy_without_thermal_terms_by_ωB97M-V_kJ_per_mol": 70.3, "centre": "Si3", "centre's_charge": 0.84, "centre's_neighbours": [{"atoms": "Si3–H6", "group": "H, which leaves", "length_ang": 1.759, "bond_order": 0.37, "charge": -0.24}, {"atoms": "Si3–O2", "group": "O(Si)", "length_ang": 1.667, "bond_order": 0.71, "charge": -0.99, "hydrogen_bonds_accepted": 1, "angle_from_the_leaving_atom": 91}, {"atoms": "Si3–Si4", "group": "SiH₃", "length_ang": 2.343, "bond_order": 0.95, "charge": 0.4, "angle_from_the_leaving_atom": 86}, {"atoms": "Si3–Si5", "group": "SiH₃", "length_ang": 2.346, "bond_order": 0.94, "charge": 0.39, "angle_from_the_leaving_atom": 81}, {"atoms": "Si3–O7", "group": "OH₂", "length_ang": 1.944, "bond_order": 0.37, "charge": -0.7, "hydrogen_bonds_accepted": 0, "angle_from_the_leaving_atom": 175}], "other_changing_bonds": [{"atoms": "H6–H28", "length_ang": 0.985, "bond_order": 0.41}, {"atoms": "O7–H21", "length_ang": 1.027, "bond_order": 0.65}, {"atoms": "O8–H21", "length_ang": 1.538, "bond_order": 0.18}, {"atoms": "O10–H28", "length_ang": 1.267, "bond_order": 0.39}], "other_imaginary_modes_counted_as_real_per_cm": ["126i"]}, {"point": "the products' complex", "molecules": "Si₄H₁₀O₂ + H₃O⁺ + H₂ + 2 H₂O", "energy_without_thermal_terms_by_ωB97M-V_kJ_per_mol": -72.9, "centre": "Si3", "centre's_charge": 1.03, "centre's_neighbours": [{"atoms": "Si3–H6", "group": "H₂, which leaves", "length_ang": 3.548, "bond_order": 0, "charge": 0.0}, {"atoms": "Si3–O2", "group": "O(Si)", "length_ang": 1.667, "bond_order": 0.7, "charge": -0.99, "hydrogen_bonds_accepted": 1}, {"atoms": "Si3–Si4", "group": "SiH₃", "length_ang": 2.36, "bond_order": 0.93, "charge": 0.33}, {"atoms": "Si3–Si5", "group": "SiH₃", "length_ang": 2.351, "bond_order": 0.95, "charge": 0.36}, {"atoms": "Si3–O10", "group": "OH", "length_ang": 1.669, "bond_order": 0.74, "charge": -0.85, "hydrogen_bonds_accepted": 1}]}], "barrier": {"range_over_the_methods_kJ_per_mol": 28.9, "that_range_as_percent_of_ωB97M-V's_barrier": 22, "by_ωB97M-V_it_runs": "from the separate reactants to saddle 1", "its_parts_by_ωB97M-V_kJ_per_mol": {"energy_in_a_vacuum": 45.5, "the_continuum": 24.8, "zero_point_energy": -0.4, "thermal_enthalpy": -3.2, "minus_T_times_entropy": 61.8}, "the_same_rise_by_the_structures'_B3LYP-D4_kJ_per_mol": 133.9}, "rates": [{"celsius": 25, "barrier_by_ωB97M-V_kJ_per_mol": 128.5, "log10_of_the_rate_per_second_with_1_mol_per_L_of_etchant": {"ωB97M-V": -9.7, "PBE0-D3(BJ)": -8.4, "r²SCAN-D4": -6.8, "LC-ωPBE-D3(BJ)": -9.8, "CCSD(T)": -11.8, "ωB97M-V in C-PCM": -10.6}, "log10_of_the_dilute_rate_constant_from_the_separate_reactants_by_ωB97M-V_L_per_mol_s": -9.7}, {"celsius": 80, "barrier_by_ωB97M-V_kJ_per_mol": 139.6, "log10_of_the_rate_per_second_with_1_mol_per_L_of_etchant": {"ωB97M-V": -7.8, "PBE0-D3(BJ)": -6.6, "r²SCAN-D4": -5.3, "LC-ωPBE-D3(BJ)": -7.8, "CCSD(T)": -9.6, "ωB97M-V in C-PCM": -8.5}}, {"celsius": 160, "barrier_by_ωB97M-V_kJ_per_mol": 155.5, "log10_of_the_rate_per_second_with_1_mol_per_L_of_etchant": {"ωB97M-V": -5.8, "PBE0-D3(BJ)": -4.9, "r²SCAN-D4": -3.8, "LC-ωPBE-D3(BJ)": -5.8, "CCSD(T)": -7.3, "ωB97M-V in C-PCM": -6.4}}], "another_path": {"mechanism": "associative: the centre takes a new group, and the bond breaks afterwards", "points": ["the reactants' complex", {"point": "saddle 2", "what": "Between the two ends of its descents, Si3–O7 forms.", "unstable_mode_per_cm": "50i", "that_mode_mostly_changes": ["Si3–O7"], "free_energy_at_25_C_kJ_per_mol": {"ωB97M-V": 126.0, "PBE0-D3(BJ)": 127.0, "r²SCAN-D4": 124.5, "LC-ωPBE-D3(BJ)": 129.7, "CCSD(T)": 134.7, "ωB97M-V in C-PCM": 144.3}, "energy_without_thermal_terms_by_ωB97M-V_kJ_per_mol": 67.2, "note": "By ωB97M-V, with the thermal terms, it lies under a neighbouring minimum, and so is no barrier from that side.", "centre": "Si3", "centre's_charge": 0.77, "centre's_neighbours": [{"atoms": "Si3–H6", "group": "H, which leaves", "length_ang": 1.581, "bond_order": 0.64, "charge": -0.27}, {"atoms": "Si3–O2", "group": "O(Si)", "length_ang": 1.664, "bond_order": 0.7, "charge": -1.0, "hydrogen_bonds_accepted": 0, "angle_from_the_leaving_atom": 95}, {"atoms": "Si3–Si4", "group": "SiH₃", "length_ang": 2.346, "bond_order": 0.95, "charge": 0.36, "angle_from_the_leaving_atom": 90}, {"atoms": "Si3–Si5", "group": "SiH₃", "length_ang": 2.345, "bond_order": 0.96, "charge": 0.39, "angle_from_the_leaving_atom": 95}, {"atoms": "Si3–O7", "group": "OH₂", "length_ang": 2.153, "bond_order": 0.24, "charge": -0.74, "hydrogen_bonds_accepted": 0, "angle_from_the_leaving_atom": 178}]}, {"point": "intermediate 1", "what": "an adduct", "molecules": "Si₄H₁₂O₂ + H₃O⁺ + 2 H₂O", "free_energy_at_25_C_kJ_per_mol": {"ωB97M-V": 129.9, "PBE0-D3(BJ)": 124.5, "r²SCAN-D4": 119.2, "LC-ωPBE-D3(BJ)": 132.6, "CCSD(T)": 139.0, "ωB97M-V in C-PCM": 144.9}, "energy_without_thermal_terms_by_ωB97M-V_kJ_per_mol": 66.1, "centre": "Si3", "centre's_charge": 0.86, "centre's_neighbours": [{"atoms": "Si3–H6", "group": "H, which leaves", "length_ang": 1.611, "bond_order": 0.59, "charge": -0.3}, {"atoms": "Si3–O2", "group": "O(Si)", "length_ang": 1.733, "bond_order": 0.54, "charge": -1.05, "hydrogen_bonds_accepted": 0, "angle_from_the_leaving_atom": 169}, {"atoms": "Si3–Si4", "group": "SiH₃", "length_ang": 2.348, "bond_order": 0.93, "charge": 0.33, "angle_from_the_leaving_atom": 85}, {"atoms": "Si3–Si5", "group": "SiH₃", "length_ang": 2.347, "bond_order": 0.93, "charge": 0.33, "angle_from_the_leaving_atom": 85}, {"atoms": "Si3–O10", "group": "OH₂", "length_ang": 1.798, "bond_order": 0.51, "charge": -0.68, "hydrogen_bonds_accepted": 0, "angle_from_the_leaving_atom": 83}]}, {"point": "saddle 3", "what": "Between the two ends of its descents, Si3–H6 breaks and H28 moves from O10 to H6.", "unstable_mode_per_cm": "272i", "that_mode_mostly_changes": ["H6–H28", "O10–H28"], "free_energy_at_25_C_kJ_per_mol": {"ωB97M-V": 121.1, "PBE0-D3(BJ)": 115.9, "r²SCAN-D4": 110.7, "LC-ωPBE-D3(BJ)": 121.4, "CCSD(T)": 131.3, "ωB97M-V in C-PCM": 133.9}, "energy_without_thermal_terms_by_ωB97M-V_kJ_per_mol": 69.3, "note": "By ωB97M-V, with the thermal terms, it lies under a neighbouring minimum, and so is no barrier from that side.", "centre": "Si3", "centre's_charge": 0.84, "centre's_neighbours": [{"atoms": "Si3–H6", "group": "H, which leaves", "length_ang": 1.658, "bond_order": 0.49, "charge": -0.28}, {"atoms": "Si3–O2", "group": "O(Si)", "length_ang": 1.661, "bond_order": 0.7, "charge": -1.0, "hydrogen_bonds_accepted": 0, "angle_from_the_leaving_atom": 92}, {"atoms": "Si3–Si4", "group": "SiH₃", "length_ang": 2.342, "bond_order": 0.95, "charge": 0.38, "angle_from_the_leaving_atom": 87}, {"atoms": "Si3–Si5", "group": "SiH₃", "length_ang": 2.346, "bond_order": 0.94, "charge": 0.35, "angle_from_the_leaving_atom": 84}, {"atoms": "Si3–O7", "group": "OH₂", "length_ang": 1.953, "bond_order": 0.35, "charge": -0.72, "hydrogen_bonds_accepted": 0, "angle_from_the_leaving_atom": 179}], "other_changing_bonds": [{"atoms": "H6–H28", "length_ang": 1.109, "bond_order": 0.26}, {"atoms": "O10–H28", "length_ang": 1.124, "bond_order": 0.53}], "other_imaginary_modes_counted_as_real_per_cm": ["117i"]}, "the products' complex"], "barrier_at_25_C_kJ_per_mol": {"ωB97M-V": 129.9, "PBE0-D3(BJ)": 127.0, "r²SCAN-D4": 124.5, "LC-ωPBE-D3(BJ)": 132.6, "CCSD(T)": 139.0, "ωB97M-V in C-PCM": 144.9}}, "net_reaction": {"about": "That bond's reaction with the neutral reagent, between separate molecules in the continuum with no explicit water, each at 1 mol/L but for water, which is pure. Against eight measured equilibria, ωB97M-V's net reactions are 28 kJ/mol (109%) too favourable for the four in which HF replaces a borate's OH, and 6 (47%) off on average for the rest.", "smiles": "O + [SiH3]O[SiH]([SiH3])[SiH3] >> O[Si]([SiH3])([SiH3])O[SiH3] + [H][H]", "free_energy_at_25_C_kJ_per_mol": {"ωB97M-V": -73.6, "PBE0-D3(BJ)": -65.1, "r²SCAN-D4": -77.5, "LC-ωPBE-D3(BJ)": -69.0, "CCSD(T)": -71.5, "ωB97M-V in C-PCM": -81.1}, "energy_without_thermal_terms_by_ωB97M-V_kJ_per_mol": -61.5}, "other_saddles_or_held_points": {"about": "These are the structures' own B3LYP-D4 energies, with no thermal terms, above the reactants' complex. None is on the paths above.", "list": [{"between": ["the reactants' complex", "an adduct"], "is_a_saddle": true, "energy_kJ_per_mol": 50.4, "changing_bonds_ang": ["O–Si 1.90", "O–H 1.12", "Si–O 2.10", "O–H 1.32"]}]}, "starts_in_the_search": 9197, "doubts": ["Some of these results are doubtful; see the notes after them."], "series": ["Si–H, with SiH₃ or OSiH₃ on the centre, in which what changes is the number of OSiH₃ groups on the centre", "Si(OSiH₃)(SiH₃)₂–H with each etchant"], "structures_ang": {"the separate cluster": ["Si -1.988 0.115 1.607", "O -0.361 0.259 1.408", "Si 0.910 0.146 0.347", "Si 0.977 -1.999 -0.621", "Si 0.717 1.803 -1.314", "H -2.421 -1.257 1.243", "H -2.692 1.095 0.742", "H -2.300 0.384 3.029", "H 2.152 0.371 1.133", "H 2.162 -2.101 -1.514", "H 1.068 -3.056 0.421", "H -0.248 -2.240 -1.430", "H 0.690 3.165 -0.717", "H -0.537 1.604 -2.089", "H 1.871 1.711 -2.247"], "the reactants' complex": ["Si 1.518 3.142 -0.880", "O 0.525 1.925 -0.307", "Si -1.131 1.868 0.030", "Si -1.412 1.812 2.363", "Si -2.065 0.000 -1.050", "H -1.727 3.116 -0.522", "O 0.683 -1.908 1.765", "O -0.105 -3.629 -0.249", "O 1.817 -0.402 0.077", "O 1.266 -1.890 -1.896", "H 1.494 4.282 0.065", "H 2.876 2.565 -0.976", "H 1.035 3.580 -2.210", "H -2.861 1.859 2.689", "H -0.728 2.968 3.000", "H -0.838 0.555 2.912", "H -3.545 0.089 -0.940", "H -1.681 -0.020 -2.485", "H -1.612 -1.258 -0.406", "H -0.081 -1.496 2.199", "H 1.351 -0.944 0.834", "H 1.648 -0.962 -0.783", "H 0.310 -2.581 1.145", "H -1.059 -3.651 -0.431", "H 1.341 0.466 -0.030", "H 0.785 -2.611 -1.419", "H 2.033 -2.313 -2.312", "H 0.163 -4.560 -0.182"], "saddle 1": ["Si -1.875 -0.312 1.750", "O -0.504 -0.184 0.819", "Si -0.158 -0.265 -0.810", "Si 1.799 0.817 -1.508", "Si -1.318 -1.781 -2.173", "H 0.847 -1.689 -0.564", "O -1.387 1.213 -1.095", "O -0.820 3.258 0.336", "O 1.798 -0.056 2.489", "O 2.308 -2.192 1.074", "H -2.910 -1.059 0.997", "H -1.505 -1.037 2.986", "H -2.372 1.042 2.087", "H 1.533 2.147 -2.113", "H 2.464 -0.055 -2.512", "H 2.710 0.988 -0.346", "H -2.430 -1.164 -2.943", "H -0.333 -2.369 -3.117", "H -1.866 -2.864 -1.315", "H 2.411 0.672 2.299", "H -1.203 2.069 -0.560", "H -1.598 1.474 -2.008", "H -1.490 3.419 1.020", "H -0.752 4.094 -0.154", "H 1.002 0.133 1.952", "H 1.965 -2.975 1.540", "H 2.211 -1.409 1.708", "H 1.475 -1.916 0.160"], "the products' complex": ["Si 1.903 2.223 0.350", "O 0.775 1.078 -0.094", "Si 0.718 -0.481 -0.678", "Si 2.833 -1.108 -1.516", "Si -1.022 -0.626 -2.252", "H 2.861 -0.660 2.143", "O -2.305 -1.942 1.278", "O -1.801 2.091 0.503", "O -3.400 0.294 1.276", "O 0.275 -1.501 0.567", "H 1.740 2.508 1.792", "H 1.654 3.446 -0.445", "H 3.257 1.692 0.074", "H 3.324 -0.095 -2.487", "H 3.826 -1.257 -0.420", "H 2.687 -2.412 -2.214", "H -0.725 0.292 -3.382", "H -1.108 -2.017 -2.769", "H -2.324 -0.248 -1.647", "H -2.693 -2.521 0.602", "H -1.352 -1.837 1.028", "H 0.899 -1.643 1.298", "H -0.915 1.728 0.289", "H -2.116 2.501 -0.319", "H -2.730 1.027 0.955", "H -2.929 -0.662 1.271", "H -3.661 0.503 2.190", "H 2.330 -0.372 2.606"], "saddle 2": ["Si -2.291 1.861 0.132", "O -1.016 1.000 -0.436", "Si -0.164 -0.414 -0.224", "Si 0.468 -1.043 1.946", "Si 0.724 -1.486 -2.112", "H -1.439 -1.345 -0.125", "O 1.519 0.917 -0.397", "O 3.924 -0.232 0.116", "O 1.082 3.066 1.187", "O -3.332 -1.696 -1.421", "H -3.555 1.107 -0.080", "H -2.131 2.130 1.583", "H -2.350 3.140 -0.612", "H -0.550 -0.546 2.914", "H 0.469 -2.531 2.016", "H 1.801 -0.552 2.385", "H 0.226 -2.886 -2.187", "H 0.276 -0.771 -3.339", "H 2.211 -1.517 -2.115", "H 1.880 3.546 1.461", "H 2.405 0.523 -0.185", "H 1.412 1.721 0.177", "H 3.916 -0.638 0.998", "H 4.006 -0.982 -0.496", "H 0.676 2.772 2.019", "H -3.996 -1.023 -1.159", "H -3.698 -2.578 -1.201", "H -2.473 -1.542 -0.844"], "intermediate 1": ["Si -2.826 0.951 -1.768", "O -1.624 0.669 -0.700", "Si -0.020 0.010 -0.688", "Si -0.429 -2.128 -1.568", "Si 1.081 1.591 -2.029", "H 1.457 -0.549 -0.370", "O 3.179 -1.201 1.027", "O 1.763 -0.386 2.974", "O -2.066 1.164 2.439", "O -0.086 0.252 1.093", "H -3.267 2.366 -1.666", "H -3.989 0.071 -1.481", "H -2.381 0.696 -3.165", "H 0.683 -2.502 -2.486", "H -1.712 -2.284 -2.314", "H -0.443 -3.136 -0.467", "H 1.856 2.533 -1.169", "H 0.203 2.423 -2.901", "H 2.067 0.893 -2.903", "H 2.460 -0.953 0.316", "H 3.292 -2.172 1.007", "H 2.722 -0.945 1.914", "H 2.109 0.364 3.488", "H 1.444 -1.033 3.625", "H -2.328 2.052 2.146", "H -2.863 0.621 2.329", "H 0.627 0.011 1.741", "H -0.910 0.622 1.579"], "saddle 3": ["Si -0.963 -1.142 2.535", "O -0.242 -0.123 1.472", "Si 0.395 0.004 -0.057", "Si 2.308 1.302 -0.429", "Si -0.497 -1.324 -1.773", "H 1.418 -1.278 0.186", "O -0.804 1.524 -0.311", "O -0.766 2.551 -2.752", "O -3.266 1.038 0.521", "O 2.827 -2.114 1.703", "H -2.162 -1.764 1.921", "H -0.019 -2.215 2.943", "H -1.359 -0.357 3.727", "H 2.049 2.667 -0.960", "H 3.178 0.575 -1.394", "H 3.061 1.435 0.850", "H -1.107 -2.547 -1.179", "H -1.530 -0.656 -2.611", "H 0.619 -1.757 -2.658", "H -3.526 0.127 0.304", "H -0.814 1.926 -1.231", "H -1.755 1.372 -0.024", "H -0.926 1.863 -3.417", "H 0.117 2.898 -2.964", "H -3.948 1.593 0.109", "H 2.295 -2.549 2.401", "H 3.307 -1.378 2.134", "H 2.113 -1.671 0.957"]}, "notes_on_the_results": {"doubts": ["For saddle 1: a further imaginary mode of 126i cm⁻¹ remained, though it was pushed along that mode and relaxed again.", "For saddle 3: a further imaginary mode of 117i cm⁻¹ remained, though it was pushed along that mode and relaxed again."]}, "run_times": ["search by a learned potential (OrbMol-v2) plus a model of solvation (28 atoms): 590 s on 32 vCPUs (AMD EPYC).", "convergence of saddles, with the descents to their ends, by B3LYP-D4 in C-PCM water, in PySCF, 8 runs (28 atoms): 59 to 2,860 s each on 8 vCPUs (AMD EPYC, Intel Xeon).", "relaxation of the lowest candidates by B3LYP-D4 in C-PCM water, in PySCF, 5 runs (28 atoms): 48 to 609 s each on 8 vCPUs (AMD EPYC).", "vibrations by B3LYP-D4 in C-PCM water, in PySCF, 8 runs (15 to 28 atoms): 168 to 1,260 s each on 16 vCPUs (AMD EPYC, Intel Xeon).", "def2-TZVPD single points in PySCF, in four functionals in SMD water, and in ωB97M-V also in C-PCM and a vacuum, 13 runs (2 to 28 atoms): 5 to 1,035 s each on 4 vCPUs (AMD EPYC, Intel Xeon).", "search by a learned potential (OrbMol-v2) plus a model of solvation, 3 runs (13 to 16 atoms): 137 to 310 s each on 16 vCPUs (AMD EPYC).", "relaxation of the lowest candidates by B3LYP-D4 in C-PCM water, in PySCF, 5 runs (2 to 16 atoms): 12 to 224 s each on 4 vCPUs (AMD EPYC).", "vibrations by B3LYP-D4 in C-PCM water, in PySCF, 3 runs (2 to 13 atoms): 4 to 149 s each on 4 vCPUs (AMD EPYC, Intel Xeon).", "search by a learned potential (OrbMol-v2) plus a model of solvation, 2 runs (2 to 3 atoms): 10 to 13 s each on 4 vCPUs (AMD EPYC)."]}